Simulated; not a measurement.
{"formula": "Zr2TcIr", "space_group": "Fm-3m", "property": "Mössbauer parameters", "of": {"nucleus": "193Ir"}, "method": {"name": "r²SCAN", "program": "dft", "known_error": "In our tests its isomer shifts missed 7 measured ones by 0.12 mm/s on average, of a range of 2.5, but none was in an alloy."}, "notes": ["The parameters are for atoms at rest. They are calculated with harder PAW data than usual. Velocities are for the γ ray of 73 keV.", "The isomer shift is against Ir metal, from the density at the nucleus by a straight line that is fitted to the measured shifts of 7 sites. So few sites make the known error itself unsure, and five of them are complex ions, which we calculated in salts of our own choice.", "The values leave out spin–orbit coupling."], "structure": {"cell": {"a": 6.556}, "sites": [["Zr", "8c", 0.25, 0.25, 0.25], ["Tc", "4a", 0, 0, 0], ["Ir", "4b", 0.5, 0.5, 0.5]], "relaxed_in": "r²SCAN", "starting_structure": "a calculated one from the Materials Project"}, "values": {"sites": {"Ir": {"isomer_shift_mm_per_s": 1.44, "quadrupole_splitting_mm_per_s": 0}}}, "ground_state": {"method": "r²SCAN", "program": "dft", "energy_above_hull_meV_per_atom": 0, "magnetic_order": "none"}, "notes_on_the_results": {"notes": ["By Löwdin's projections, Ir's d orbitals hold 7.93 electrons. These counts move charge from anions to cations, so they compare only between sites with like neighbours, and to about 0.03 electron."]}, "run_times": {"this_property": ["r²SCAN single point with electric field gradients, 2 runs (4 atoms, 800 eV cutoff): 13 s (18×18×18 k-mesh) and 26 s (24×24×24 k-mesh) on 4 vCPUs (AMD EPYC).", "r²SCAN single point (4 atoms, 14×14×14 k-mesh): 5 s on 4 vCPUs (AMD EPYC).", "Together these used 2.9 vCPU-minutes."]}}